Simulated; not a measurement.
{"formula": "Mg2AgGa2", "space_group": "P4/mbm", "property": "optical response and colour of a metal", "method": {"name": "r²SCAN", "program": "dft", "known_error": "In our tests on 21 metals, its reflectance near 633 nm missed the measured one by 4 percentage points in the median, but by 19 to 28 in copper, TiN and AuAl₂, and in an earlier test by 38 in VN."}, "notes": ["The spectrum is that of independent particles, without local fields or spin–orbit coupling. The free electrons' damping isn't calculated, but taken as 0.1 eV. The transitions between bands are smeared by 0.1 eV, and their lifetimes, which would smooth peaks and dips, are left out.", "A reflectance is a flat surface's at normal incidence, and the colour is that of its mirror reflection in daylight. They and ε are means over polarisations. The film is free-standing and has that mean ε, and the sunlight is AM1.5G. The sphere is far smaller than the wavelength, and a value for a range is a mean over photon energy. The dip is the lowest clear local minimum from 390 to 750 nm, and its place is only rough.", "r²SCAN puts the filled d bands of Ag too high, so any transitions from them begin too low, in a true metal by some tenths of an eV.", "The lowest plasmon is taken as the first energy at which ε₁ rises through zero with an ε₂ under 2, or under 5 if that zero is sharp. The strongest peak of energy loss can lie far higher."], "structure": {"cell": {"a": 6.711, "c": 4.175}, "sites": [["Mg", "4g", 0.1687, 0.6687, 0], ["Ag", "2b", 0, 0, 0.5], ["Ga", "4h", 0.3669, 0.8669, 0.5]], "relaxed_in": "r²SCAN", "starting_structure": "a calculated one from the Alexandria database"}, "values": {"unscreened_plasma_energy_of_free_electrons_eV": 6.37, "least_unscreened_plasma_energy_over_polarisations_eV": 5.65, "polarisation_of_plasmon_and_onset": "along c", "lowest_plasmon_eV": 1.96, "interband_onset_eV": null, "width_of_clear_window_above_plasmon_eV": 0.0, "reflectance_percent": {"450 nm": 72, "550 nm": 64, "633 nm": 58, "650 nm": 62}, "permittivity_at_633_nm": {"ε1": -14, "ε2": 32}, "dip_in_reflectance": {"wavelength_nm": 620, "reflectance_percent": 56}, "interband_ε2": {"0.5 eV": 19, "0.75 eV": 14, "1 eV": 31, "1.25 eV": 32, "1.5 eV": 45, "2 eV": 30, "3 eV": 12, "5 eV": 3.5}, "plasmonic_quality_−ε1/ε2_at_633_nm": 0.44, "colour_CIELAB": {"L*": 84, "a*": -2, "b*": -7, "C*": 7}, "sunlight_absorbed_by_an_opaque_piece_percent": 28, "daylight_through_a_10_nm_film_percent": 15, "width_of_hyperbolic_range_eV": 0.0, "absorption_of_a_small_sphere_in_water_um2_per_um3": {"400 to 700 nm": 11, "700 to 1350 nm": 3.3}, "mean_interband_ε2_from_800_to_2500_nm": 27}, "ground_state": {"method": "r²SCAN", "program": "dft", "energy_above_hull_meV_per_atom": 41, "magnetic_order": "none"}, "notes_on_the_results": {"notes": ["The free electrons' plasma energy is 6.37 eV (5.7 across c and 7.6 along c). The plasmon is given for light polarised along c, where the crystal conducts best. With the transitions between bands, the lowest plasmon lies at 1.96 eV, where that polarisation's ε₁ rises through zero and ε₂, with the free electrons' part, is 3.5. With such a loss a zero counts only if its width is under a fifth of its energy, and this one's width is 0.20 eV, which depends on the assumed damping. By axis, the lowest plasmons are: none under 8 eV (a zero at 0.76 eV is too damped) across c and 1.96 eV along c.", "Up to 8 eV, the mean ε₂ of the transitions between bands has a local peak of 46 at 1.5 eV. For light polarised along c, the ε₂ of the transitions between bands is already over 1 at 0.3 eV, the lowest energy that is looked at, so no onset is given. It is over 1 at the plasmon, so no clear window, in which it would stay under 1, opens there.", "At 633 nm, by axis, ε is −21 + 46i across c and −0.15 + 3.4i along c. Depending on the polarisation, it reflects 74% across c and 27% along c, a contrast of 47 points.", "Between 0.5 and 5 eV, a small sphere of it in water absorbs with its most prominent peak at 1.85 eV, where its cross-section for each volume is 23 μm² per μm³ and ε is −3.6 + 3.2i for the polarisation that absorbs most. By 5 eV that cross-section has risen further, to 122. The sphere's plasmon needs ε₁ near −3.5 and a small ε₂.", "From 1.97 eV to 2.75 eV, ε₁ is negative for one polarisation and positive for another, and that is the widest of several such stretches. But to count as hyperbolic it has to be larger in size than ε₂ in both, and no such range is 0.05 eV wide. Within that stretch it comes nearest at 2.22 eV, where ε is −27 + 31i across c and 8.2 + 9.2i along c."]}, "run_times": {"this_property": ["r²SCAN single point with independent-particle optics (10 atoms, 350 k-points, 175-point k-mesh for the optics, 123 bands, k·p interpolation between the k-points): 55 s on 4 vCPUs (AMD EPYC)."]}}